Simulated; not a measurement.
{"formula": "ScCrF6", "space_group": "Fm-3m", "property": "effective masses", "method": {"name": "r²SCAN+U without spin–orbit coupling or phonons, as the bare bands' conductivity masses, averaged over each edge's carriers at 300 K", "program": "The DFT code and BoltzTraP2 26.3.1"}, "notes": ["The distance to the next band is the least at one k-point, among the states within 0.1 eV of the edge.", "The masses are averaged over magnetic domains.", "The moments are held in their order, which a real crystal may have lost at 300 K. Another order, even of nearly the same energy, can halve or double a heavy mass.", "These masses can depend strongly on the U, and with the same U two codes differed by a quarter in one of our tests. Real carriers in such a crystal may hop as small polarons, which are left out.", "The remaining notes are on the crystal's structure and ground state.", "In our tests on five chlorides and bromides, the gap in r²SCAN with a U was up to 1.5 eV too narrow. We have tested no fluoride, whose gap may be several eV too narrow.", "r²SCAN+U can choose the wrong magnetic order, or give one to a crystal that really has none."], "caution": "Some of these results are doubtful; see the notes after them.", "structure": {"cell": {"a": 7.832}, "sites": [["Sc", "4a", 0, 0, 0], ["Cr", "4b", 0.5, 0.5, 0.5], ["F", "24e", 0.2567, 0, 0]], "relaxed_in": "r²SCAN+U (U = 1 eV on Cr)", "starting_structure": "a calculated one, made by putting other elements into a structure from the Materials Project or the Crystallography Open Database and relaxing it with the learned potential PET-OMat"}, "values": {"electron_mass_mₑ": 1.6, "electron_density_of_states_mass_mₑ": 3.3, "effective_density_of_conduction_states_at_300_K_per_cm3": 1.5e+20, "distance_to_the_next_conduction_band_of_its_spin_eV": 0.04, "hole_mass_mₑ": 6.5, "hole_density_of_states_mass_mₑ": 8.0, "effective_density_of_valence_states_at_300_K_per_cm3": 5.7e+20, "distance_to_the_next_valence_band_of_its_spin_eV": 0.05}, "ground_state": {"method": "r²SCAN+U", "program": "dft", "energy_above_hull_meV_per_atom": 7, "magnetic_order": "antiferromagnetic"}, "notes_on_the_results": {"notes": ["The magnetic cell is twice as large as the crystal's primitive cell. That folds the bands, so the next band can be the same one, brought from another wavevector.", "The remaining notes are on the crystal's structure and ground state.", "The crystal lies 7 meV per atom above another structure of this formula, one from our own calculations in space group R-3."], "on_the_method": {"known_error": "We have no test on magnets or on bands as narrow as its holes', whose masses depend strongly on the functional and the U, and whose real carriers often hop as small polarons."}}, "run_times": {"this_property": ["r²SCAN+U single point with band energies, 6 runs (16 atoms, 216 k-points, spin-polarised): from 9 s (bands at 2 k-points) to 38 s (bands at 179 k-points) on 16 vCPUs (AMD EPYC), summing to 2.5 min.", "BoltzTraP2, band interpolation and Boltzmann transport (16 atoms, 10 bands, 423 irreducible k-points): 5 s on 4 vCPUs (AMD EPYC).", "Together these used 41 vCPU-minutes."]}}